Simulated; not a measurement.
{"formula": "Sr2EuCu2NbO8", "space_group": "I4/mcm", "property": "magnetic ground state among collinear orders", "method": {"name": "r²SCAN", "program": "dft", "known_error": "On compounds whose moments are Eu's in our tests, it told rightly whether a magnet has a net moment or is an antiferromagnet in 40 of 65, gave a net moment to 25 of the 51 antiferromagnets, and gave moments to all 6 that have no magnetic order. Its competing phases and elements may have used any of our builds. Put on one zero, their energies agreed within 0.13 meV per atom in nine of ten, but about one magnetic run in fifty ended in another state."}, "notes": ["The moments are spins alone, and a site's is that within a sphere whose radius is about 0.4 of its atom's shortest bond.", "A label such as O3 counts that element's sites, in the structure's order.", "r²SCAN puts Eu's filled 4f levels too high, which narrows the gap of a compound of divalent Eu or closes it, and its volume can be 5% too small. It also binds trivalent Eu too weakly, by about 0.6 eV for each Eu atom beyond its usual error, in our test against measurement.", "Beside the open 4f shell of trivalent Ce, Eu or Yb, the gap in r²SCAN usually opens at the 4f levels, and was 4 to 8 times too narrow in our tests on five oxides."], "caution": "Some of these results are doubtful; see the notes after them.", "structure": {"cell": {"a": 5.461, "c": 23.326}, "sites": [["Sr", "8g", 0, 0.5, 0.0998], ["Eu", "4b", 0, 0.5, 0.25], ["Cu", "8f", 0, 0, 0.1796], ["Nb", "4c", 0, 0, 0], ["O", "8f", 0, 0, 0.0836], ["O", "8h", 0.1831, 0.6831, 0], ["O", "16l", 0.2487, 0.7487, 0.3146]], "relaxed_in": "r²SCAN", "starting_structure": "a calculated one from the Materials Project"}, "values": {"magnetic_order": "ferrimagnetic", "kind_of_order_is_decided_in_this_method": false, "net_moment_μB_per_formula_unit": 6.0, "magnetisation_T": 0.4, "site_moments_μB": {"Eu": 6.06, "Cu": [0.49, -0.49], "O3": -0.05}, "list_of_orders": [{"order": "the ground state's order (spins opposed in all of the Cu–Cu pairs at 3.29 Å, all at 3.86 Å, none at 8.39 Å and none of the Eu–Eu pairs at 3.86 Å)", "energy_meV_per_magnetic_atom": -69}, {"order": "spins opposed in all of the Cu–Cu pairs at 3.29 Å, all at 3.86 Å, none at 8.39 Å and all of the Eu–Eu pairs at 3.86 Å", "energy_meV_per_magnetic_atom": -66}, {"order": "spins opposed in none of the Cu–Cu pairs at 3.29 Å, all at 3.86 Å, all at 8.39 Å and none of the Eu–Eu pairs at 3.86 Å", "energy_meV_per_magnetic_atom": -61}, {"order": "parallel spins (no moment on Cu)", "energy_meV_per_magnetic_atom": 0}]}, "ground_state": {"method": "r²SCAN", "program": "dft", "energy_above_hull_meV_per_atom": 0}, "notes_on_the_results": {"notes": ["By their coarse meshes of k-points, the list's energies can be several meV off.", "Its Eu has a moment of about 6 μB, which marks it as trivalent, or nearly so. The real trivalent ion has no moment in its ground state, since its orbital moment, which is left out here, cancels its spin. r²SCAN also puts its one empty majority-spin 4f level at or just above the Fermi level, which closes any real gap or makes it far too narrow.", "The magnetic order is undecided, since the states that were compared may fill their orbitals differently. The values are for the one that ends lowest. Spins are opposed in all of the Cu–Eu pairs at 3.19 Å and in none of the Eu–Eu pairs at 3.86 Å. The pairs of Cu spins that O bridges at over 140° are Cu–O–Cu at 3.86 Å (172°), all opposed.", "This is the lowest state found from 19 collinear starts. The list's distances and energies, per magnetic atom, are from rougher runs with fewer k-points, on the structure relaxed from parallel spins. With the two compared states relaxed and with the full k-points, this state lies 69 meV per magnetic atom below parallel spins. The list leaves out further states, from −59 up. The atoms that count as magnetic here are all of the Eu and half of the Cu.", "The starting structure's symmetry leaves electrons in a partly filled degenerate level, which this order's lower symmetry splits. Parallel spins weren't found with it split alike, so the difference between the two isn't a coupling of spins alone."]}}